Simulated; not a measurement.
{"series": "Wet etching of Si(OSiH₃)(SiH₃)₂–H, with 3 further water molecules", "what_changes": "the etchant", "about": "These values are gathered from the members' own records, and the series may have further members that aren't given here. A pair of members is compared in the methods that have both. The methods disagree on it if two put it in opposite orders, each by more than any stated margin, and it's otherwise too close to tell if one is within that margin. Signs are counted likewise. A percentage is null where the mean size is within the margin. Agreement between methods doesn't show that they're right.", "quantities": [{"quantity": "the free-energy barrier at 25 °C, in kJ/mol, as the largest rise from the separate reactants, their complex or an intermediate", "methods_and_checks": ["Each cluster is a free molecule, whose name gives the bond that breaks after a dash, or as atoms 1 and 2 of its SMILES, and one step's rate isn't a film's etch rate. The functionals' values are def2-TZVPD single points by PySCF 2.15.1, in SMD water unless another continuum is named, on B3LYP-D4's structures, which a learned potential proposed, and with B3LYP-D4's vibrations. Any CCSD(T) is Psi4 1.11's DLPNO, with MP2's correction to the basis limit and ωB97M-V's solvation. The separate reactants are the cluster alone, and the etchant with its waters, each at 1 mol/L but for water, which is pure. Every method's barrier is along the path whose top is the lowest found by ωB97M-V, though it may start from a minimum beside that path, and every method's highest free energy is on that same path, which needn't be the lowest by the other methods. These calculations missed their check against measurements. ωB97M-V's barriers are 13 kJ/mol (17%) off on average for molecules in water, and order 49 of 53 clearly different pairs rightly, but its differences are about as far off as the measured ones are large. Against films' etch rates it's 27 kJ/mol (30%) off for Si, Ge and their compounds, and 44 (54%) too low for metals' oxides. It orders only 24 of 35 clear pairs of films rightly, and wrongly makes nitride faster than silica in dilute HF, and Ge slower than Si in H₂O₂.", {"for": ["OH⁻", "H₃O⁺ (hydrolysis)", "water, helped by H₃PO₄", "water, helped by NH₃", "OH⁻ with N(CH₃)₄⁺"], "about": "Water's own path also runs in such a bath, so a barrier above water's doesn't mean that this etchant slows the step."}, {"for": ["H₃O⁺ (hydrolysis)"], "about": "H₃O⁺ has to stay beside the bond, and one of its own few waters attacks, so its barrier is probably higher than in a bath. "}, {"for": ["HF with H₃O⁺", "F⁻ with NH₄⁺", "HF₂⁻ with NH₄⁺", "OH⁻ with N(CH₃)₄⁺", "H₂O₂ with HF, as an oxidant", "H₂O₂ with F⁻, as an oxidant", "H₂O₂ with NH₃, as an oxidant", "H₂O₂ with HCl, as an oxidant", "peracetic acid with HF, as an oxidant", "H₂SO₅, as an oxidant"], "about": "The etchant's parts start together, and the cost of bringing them together from a dilute bath is left out."}, {"for": ["H₂O₂, as an oxidant", "HO₂⁻, as an oxidant", "peracetic acid, as an oxidant", "H₂O₂ with HF, as an oxidant", "H₂O₂ with F⁻, as an oxidant", "H₂O₂ with NH₃, as an oxidant", "H₂O₂ with HCl, as an oxidant", "peracetic acid with HF, as an oxidant", "H₂SO₅, as an oxidant"], "about": "In our oxidations by peroxides, ωB97M-V is on average 14 kJ/mol (about 12% of the barrier) above CCSD(T) at 100 highest saddles whose O–O is over 1.7 Å, by up to 49, but on average level with it at 292 shorter ones. So a barrier with a long O–O is probably too high, and its choice between two mechanisms with unlike O–O lengths is unreliable."}, {"for": ["H₂O₂, as an oxidant", "HO₂⁻, as an oxidant", "peracetic acid, as an oxidant", "H₂O₂ with HF, as an oxidant", "H₂O₂ with F⁻, as an oxidant", "H₂O₂ with NH₃, as an oxidant", "H₂O₂ with HCl, as an oxidant", "peracetic acid with HF, as an oxidant", "H₂SO₅, as an oxidant", "ClO⁻, as an oxidant"], "about": "The products' complex is the lowest oxidised form that was found, which may lie further steps beyond the last saddle."}, {"for": ["ClO⁻, as an oxidant"], "about": "The search sought only the transfer of the oxidant's O, and not of its Cl, which may be much faster."}], "members": [{"member": "water", "note": "Associative.", "ωB97M-V": 93.9, "PBE0-D3(BJ)": 88.5, "r²SCAN-D4": 82.4, "LC-ωPBE-D3(BJ)": 93.9, "CCSD(T)": 110.9, "ωB97M-V in C-PCM": 102.6}, {"member": "OH⁻", "note": "Associative. Its record lists a doubt.", "ωB97M-V": 36.5, "PBE0-D3(BJ)": 36.9, "r²SCAN-D4": 35.3, "LC-ωPBE-D3(BJ)": 44.3, "CCSD(T)": 48.2, "ωB97M-V in C-PCM": 43.1}, {"member": "H₃O⁺ (hydrolysis)", "note": "Direct. Its record lists a doubt.", "PBE0-D3(BJ)": 120.7, "r²SCAN-D4": 111.7, "LC-ωPBE-D3(BJ)": 128.7, "CCSD(T)": 140.6, "ωB97M-V in C-PCM": 133.4}, {"member": "HF", "note": "Associative.", "ωB97M-V": 71.5, "PBE0-D3(BJ)": 67.4, "r²SCAN-D4": 57.1, "LC-ωPBE-D3(BJ)": 74.8, "CCSD(T)": 84.8, "ωB97M-V in C-PCM": 81.7}, {"member": "F⁻", "note": "Associative.", "ωB97M-V": 88.5, "PBE0-D3(BJ)": 81.6, "r²SCAN-D4": 70.0, "LC-ωPBE-D3(BJ)": 93.5, "CCSD(T)": 99.5, "ωB97M-V in C-PCM": 89.1}, {"member": "HF₂⁻", "note": "Associative.", "ωB97M-V": 73.3, "PBE0-D3(BJ)": 74.2, "r²SCAN-D4": 59.1, "LC-ωPBE-D3(BJ)": 81.7, "ωB97M-V in C-PCM": 76.3}, {"member": "HF with H₃O⁺", "note": "Associative. Its zero leaves out the coming together of HF and H₃O⁺ from a dilute bath, whose free energy is +21 kJ/mol by ωB97M-V at 1 mol/L, from three waters round each.", "ωB97M-V": 82.1, "PBE0-D3(BJ)": 80.6, "r²SCAN-D4": 70.8, "LC-ωPBE-D3(BJ)": 89.9, "ωB97M-V in C-PCM": 99.0}, {"member": "F⁻ with NH₄⁺", "note": "Associative. Its zero leaves out the coming together of F⁻ and NH₄⁺ from a dilute bath, whose free energy is −6 kJ/mol by ωB97M-V at 1 mol/L, from three waters round each.", "ωB97M-V": 86.9, "PBE0-D3(BJ)": 78.7, "r²SCAN-D4": 70.2, "LC-ωPBE-D3(BJ)": 92.7, "ωB97M-V in C-PCM": 82.2}, {"member": "HF₂⁻ with NH₄⁺", "note": "Associative. Its zero leaves out the coming together of HF₂⁻ and NH₄⁺ from a dilute bath, whose free energy is +11 kJ/mol by ωB97M-V at 1 mol/L, from three waters round each.", "ωB97M-V": 63.7, "PBE0-D3(BJ)": 61.9, "r²SCAN-D4": 52.5, "LC-ωPBE-D3(BJ)": 67.8, "ωB97M-V in C-PCM": 71.2}, {"member": "water, helped by H₃PO₄", "note": "Associative.", "ωB97M-V": 104.2, "PBE0-D3(BJ)": 92.4, "r²SCAN-D4": 86.1, "LC-ωPBE-D3(BJ)": 97.8, "ωB97M-V in C-PCM": 115.3}, {"member": "water, helped by NH₃", "note": "Associative.", "ωB97M-V": 67.4, "PBE0-D3(BJ)": 56.6, "r²SCAN-D4": 47.5, "LC-ωPBE-D3(BJ)": 64.7, "ωB97M-V in C-PCM": 72.8}, {"member": "OH⁻ with N(CH₃)₄⁺", "note": "Associative. Its zero leaves out the coming together of C₄H₁₂N⁺ and OH⁻ from a dilute bath, whose free energy is +6 kJ/mol by ωB97M-V at 1 mol/L, from three waters round each. Its record lists a doubt.", "ωB97M-V": 34.9, "PBE0-D3(BJ)": 35.8, "r²SCAN-D4": 31.4, "LC-ωPBE-D3(BJ)": 41.9, "ωB97M-V in C-PCM": 34.5}, {"member": "NH₂O⁻", "note": "Associative.", "ωB97M-V": 72.9, "PBE0-D3(BJ)": 62.5, "r²SCAN-D4": 56.9, "LC-ωPBE-D3(BJ)": 66.8}, {"member": "H₂O₂, as an oxidant", "note": "Oxidation in several steps.", "ωB97M-V": 128.6, "PBE0-D3(BJ)": 109.5, "r²SCAN-D4": 75.2, "LC-ωPBE-D3(BJ)": 144.4, "ωB97M-V in C-PCM": 136.0}, {"member": "HO₂⁻, as an oxidant", "note": "Oxidation in several steps.", "ωB97M-V": 68.1, "PBE0-D3(BJ)": 56.1, "r²SCAN-D4": 34.7, "LC-ωPBE-D3(BJ)": 95.3, "ωB97M-V in C-PCM": 61.0}, {"member": "peracetic acid, as an oxidant", "note": "Oxidation in several steps.", "ωB97M-V": 106.0, "PBE0-D3(BJ)": 92.2, "r²SCAN-D4": 66.6, "LC-ωPBE-D3(BJ)": 117.9, "ωB97M-V in C-PCM": 118.5}, {"member": "H₂O₂ with HF, as an oxidant", "note": "Oxidation in several steps. Its zero leaves out the coming together of HF and H₂O₂ from a dilute bath, whose free energy is +10 kJ/mol by ωB97M-V at 1 mol/L, from three waters round each.", "ωB97M-V": 115.1, "PBE0-D3(BJ)": 89.5, "r²SCAN-D4": 69.1, "LC-ωPBE-D3(BJ)": 127.8, "ωB97M-V in C-PCM": 122.5}, {"member": "H₂O₂ with F⁻, as an oxidant", "note": "Oxidation in several steps. Its zero leaves out the coming together of F⁻ and H₂O₂ from a dilute bath, whose free energy is −6 kJ/mol by ωB97M-V at 1 mol/L, from three waters round each.", "ωB97M-V": 115.6, "PBE0-D3(BJ)": 97.9, "r²SCAN-D4": 61.7, "LC-ωPBE-D3(BJ)": 139.7, "ωB97M-V in C-PCM": 103.1}, {"member": "H₂O₂ with NH₃, as an oxidant", "note": "Oxidation in several steps. Its zero leaves out the coming together of NH₃ and H₂O₂ from a dilute bath, whose free energy is +3 kJ/mol by ωB97M-V at 1 mol/L, from three waters round each.", "ωB97M-V": 82.5, "PBE0-D3(BJ)": 65.8, "r²SCAN-D4": 32.1, "LC-ωPBE-D3(BJ)": 102.2, "ωB97M-V in C-PCM": 83.8}, {"member": "H₂O₂ with HCl, as an oxidant", "note": "Oxidation in several steps. Its zero leaves out the coming together of Cl⁻, H₃O⁺ and H₂O₂ from a dilute bath, whose free energy is +42 kJ/mol by ωB97M-V at 1 mol/L, from three waters round each.", "ωB97M-V": 118.5, "PBE0-D3(BJ)": 105.5, "LC-ωPBE-D3(BJ)": 128.0, "ωB97M-V in C-PCM": 121.4}, {"member": "peracetic acid with HF, as an oxidant", "note": "Oxidation in several steps. Its zero leaves out the coming together of C₂H₄O₃ and HF from a dilute bath, whose free energy is +7 kJ/mol by ωB97M-V at 1 mol/L, from three waters round each.", "ωB97M-V": 109.5, "PBE0-D3(BJ)": 93.5, "r²SCAN-D4": 68.3, "LC-ωPBE-D3(BJ)": 119.6, "ωB97M-V in C-PCM": 120.3}, {"member": "H₂SO₅, as an oxidant", "note": "Oxidation in one step. Its zero leaves out the coming together of HSO₅⁻ and H₃O⁺ from a dilute bath, whose free energy is +20 kJ/mol by ωB97M-V at 1 mol/L, from three waters round each. Its record lists a doubt.", "ωB97M-V": 134.1, "LC-ωPBE-D3(BJ)": 145.7, "ωB97M-V in C-PCM": 130.9}, {"member": "ClO⁻, as an oxidant", "note": "Oxidation in several steps.", "ωB97M-V": 65.0, "PBE0-D3(BJ)": 55.9, "r²SCAN-D4": 32.7, "LC-ωPBE-D3(BJ)": 84.6, "ωB97M-V in C-PCM": 61.9}]}, {"quantity": "the path's highest free energy above the separate reactants at 25 °C, in kJ/mol", "methods_and_checks": ["Each cluster is a free molecule, whose name gives the bond that breaks after a dash, or as atoms 1 and 2 of its SMILES, and one step's rate isn't a film's etch rate. The functionals' values are def2-TZVPD single points by PySCF 2.15.1, in SMD water unless another continuum is named, on B3LYP-D4's structures, which a learned potential proposed, and with B3LYP-D4's vibrations. Any CCSD(T) is Psi4 1.11's DLPNO, with MP2's correction to the basis limit and ωB97M-V's solvation. The separate reactants are the cluster alone, and the etchant with its waters, each at 1 mol/L but for water, which is pure. Every method's barrier is along the path whose top is the lowest found by ωB97M-V, though it may start from a minimum beside that path, and every method's highest free energy is on that same path, which needn't be the lowest by the other methods. These calculations missed their check against measurements. ωB97M-V's barriers are 13 kJ/mol (17%) off on average for molecules in water, and order 49 of 53 clearly different pairs rightly, but its differences are about as far off as the measured ones are large. Against films' etch rates it's 27 kJ/mol (30%) off for Si, Ge and their compounds, and 44 (54%) too low for metals' oxides. It orders only 24 of 35 clear pairs of films rightly, and wrongly makes nitride faster than silica in dilute HF, and Ge slower than Si in H₂O₂.", {"for": ["OH⁻", "H₃O⁺ (hydrolysis)", "water, helped by H₃PO₄", "water, helped by NH₃", "OH⁻ with N(CH₃)₄⁺"], "about": "Water's own path also runs in such a bath, so a barrier above water's doesn't mean that this etchant slows the step."}, {"for": ["H₃O⁺ (hydrolysis)"], "about": "H₃O⁺ has to stay beside the bond, and one of its own few waters attacks, so its barrier is probably higher than in a bath. "}, {"for": ["HF with H₃O⁺", "F⁻ with NH₄⁺", "HF₂⁻ with NH₄⁺", "OH⁻ with N(CH₃)₄⁺", "H₂O₂ with HF, as an oxidant", "H₂O₂ with F⁻, as an oxidant", "H₂O₂ with NH₃, as an oxidant", "H₂O₂ with HCl, as an oxidant", "peracetic acid with HF, as an oxidant", "H₂SO₅, as an oxidant"], "about": "The etchant's parts start together, and the cost of bringing them together from a dilute bath is left out."}, {"for": ["H₂O₂, as an oxidant", "HO₂⁻, as an oxidant", "peracetic acid, as an oxidant", "H₂O₂ with HF, as an oxidant", "H₂O₂ with F⁻, as an oxidant", "H₂O₂ with NH₃, as an oxidant", "H₂O₂ with HCl, as an oxidant", "peracetic acid with HF, as an oxidant", "H₂SO₅, as an oxidant"], "about": "In our oxidations by peroxides, ωB97M-V is on average 14 kJ/mol (about 12% of the barrier) above CCSD(T) at 100 highest saddles whose O–O is over 1.7 Å, by up to 49, but on average level with it at 292 shorter ones. So a barrier with a long O–O is probably too high, and its choice between two mechanisms with unlike O–O lengths is unreliable."}, {"for": ["H₂O₂, as an oxidant", "HO₂⁻, as an oxidant", "peracetic acid, as an oxidant", "H₂O₂ with HF, as an oxidant", "H₂O₂ with F⁻, as an oxidant", "H₂O₂ with NH₃, as an oxidant", "H₂O₂ with HCl, as an oxidant", "peracetic acid with HF, as an oxidant", "H₂SO₅, as an oxidant", "ClO⁻, as an oxidant"], "about": "The products' complex is the lowest oxidised form that was found, which may lie further steps beyond the last saddle."}, {"for": ["ClO⁻, as an oxidant"], "about": "The search sought only the transfer of the oxidant's O, and not of its Cl, which may be much faster."}], "members": [{"member": "water", "ωB97M-V": 93.9, "PBE0-D3(BJ)": 88.5, "r²SCAN-D4": 82.4, "LC-ωPBE-D3(BJ)": 93.9, "CCSD(T)": 110.9, "ωB97M-V in C-PCM": 102.6}, {"member": "OH⁻", "ωB97M-V": 36.5, "PBE0-D3(BJ)": 36.9, "r²SCAN-D4": 35.3, "LC-ωPBE-D3(BJ)": 44.3, "CCSD(T)": 48.2, "ωB97M-V in C-PCM": 43.1}, {"member": "H₃O⁺ (hydrolysis)", "PBE0-D3(BJ)": 120.7, "r²SCAN-D4": 111.7, "LC-ωPBE-D3(BJ)": 128.7, "CCSD(T)": 140.6, "ωB97M-V in C-PCM": 133.4}, {"member": "HF", "ωB97M-V": 71.5, "PBE0-D3(BJ)": 67.4, "r²SCAN-D4": 57.1, "LC-ωPBE-D3(BJ)": 74.8, "CCSD(T)": 84.8, "ωB97M-V in C-PCM": 81.7}, {"member": "F⁻", "ωB97M-V": 88.5, "PBE0-D3(BJ)": 81.6, "r²SCAN-D4": 70.0, "LC-ωPBE-D3(BJ)": 93.5, "CCSD(T)": 99.5, "ωB97M-V in C-PCM": 89.1}, {"member": "HF₂⁻", "ωB97M-V": 73.3, "PBE0-D3(BJ)": 74.2, "r²SCAN-D4": 59.1, "LC-ωPBE-D3(BJ)": 81.7, "ωB97M-V in C-PCM": 76.3}, {"member": "HF with H₃O⁺", "ωB97M-V": 82.1, "PBE0-D3(BJ)": 80.6, "r²SCAN-D4": 70.8, "LC-ωPBE-D3(BJ)": 89.9, "ωB97M-V in C-PCM": 99.0}, {"member": "F⁻ with NH₄⁺", "ωB97M-V": 86.9, "PBE0-D3(BJ)": 78.7, "r²SCAN-D4": 70.2, "LC-ωPBE-D3(BJ)": 92.7, "ωB97M-V in C-PCM": 82.2}, {"member": "HF₂⁻ with NH₄⁺", "ωB97M-V": 63.7, "PBE0-D3(BJ)": 61.9, "r²SCAN-D4": 52.5, "LC-ωPBE-D3(BJ)": 67.8, "ωB97M-V in C-PCM": 71.2}, {"member": "water, helped by H₃PO₄", "ωB97M-V": 104.2, "PBE0-D3(BJ)": 92.4, "r²SCAN-D4": 86.1, "LC-ωPBE-D3(BJ)": 97.8, "ωB97M-V in C-PCM": 115.3}, {"member": "water, helped by NH₃", "ωB97M-V": 67.4, "PBE0-D3(BJ)": 56.6, "r²SCAN-D4": 47.5, "LC-ωPBE-D3(BJ)": 64.7, "ωB97M-V in C-PCM": 72.8}, {"member": "OH⁻ with N(CH₃)₄⁺", "ωB97M-V": 33.4, "PBE0-D3(BJ)": 35.8, "r²SCAN-D4": 31.4, "LC-ωPBE-D3(BJ)": 41.9, "ωB97M-V in C-PCM": 33.6}, {"member": "NH₂O⁻", "ωB97M-V": 54.3, "PBE0-D3(BJ)": 51.8, "r²SCAN-D4": 43.3, "LC-ωPBE-D3(BJ)": 56.3}, {"member": "H₂O₂, as an oxidant", "ωB97M-V": 128.6, "PBE0-D3(BJ)": 109.5, "r²SCAN-D4": 75.2, "LC-ωPBE-D3(BJ)": 144.4, "ωB97M-V in C-PCM": 136.0}, {"member": "HO₂⁻, as an oxidant", "ωB97M-V": 68.1, "PBE0-D3(BJ)": 56.1, "r²SCAN-D4": 34.7, "LC-ωPBE-D3(BJ)": 95.3, "ωB97M-V in C-PCM": 61.0}, {"member": "peracetic acid, as an oxidant", "ωB97M-V": 106.0, "PBE0-D3(BJ)": 92.2, "r²SCAN-D4": 66.6, "LC-ωPBE-D3(BJ)": 117.9, "ωB97M-V in C-PCM": 118.5}, {"member": "H₂O₂ with HF, as an oxidant", "ωB97M-V": 115.1, "PBE0-D3(BJ)": 89.5, "r²SCAN-D4": 69.1, "LC-ωPBE-D3(BJ)": 127.8, "ωB97M-V in C-PCM": 122.5}, {"member": "H₂O₂ with F⁻, as an oxidant", "ωB97M-V": 115.6, "PBE0-D3(BJ)": 97.9, "r²SCAN-D4": 61.7, "LC-ωPBE-D3(BJ)": 139.7, "ωB97M-V in C-PCM": 103.1}, {"member": "H₂O₂ with NH₃, as an oxidant", "ωB97M-V": 82.5, "PBE0-D3(BJ)": 65.8, "r²SCAN-D4": 32.1, "LC-ωPBE-D3(BJ)": 102.2, "ωB97M-V in C-PCM": 83.8}, {"member": "H₂O₂ with HCl, as an oxidant", "ωB97M-V": 118.5, "PBE0-D3(BJ)": 105.5, "LC-ωPBE-D3(BJ)": 128.0, "ωB97M-V in C-PCM": 121.4}, {"member": "peracetic acid with HF, as an oxidant", "ωB97M-V": 109.5, "PBE0-D3(BJ)": 93.5, "r²SCAN-D4": 68.3, "LC-ωPBE-D3(BJ)": 119.6, "ωB97M-V in C-PCM": 120.3}, {"member": "H₂SO₅, as an oxidant", "ωB97M-V": 134.1, "LC-ωPBE-D3(BJ)": 145.7, "ωB97M-V in C-PCM": 130.9}, {"member": "ClO⁻, as an oxidant", "ωB97M-V": 65.0, "PBE0-D3(BJ)": 55.9, "r²SCAN-D4": 32.7, "LC-ωPBE-D3(BJ)": 84.6, "ωB97M-V in C-PCM": 61.9}]}, {"quantity": "the free energy of the whole reaction with the neutral reagent, between separate molecules with no explicit water at 25 °C, in kJ/mol", "methods_and_checks": ["Each cluster is a free molecule, whose name gives the bond that breaks after a dash, or as atoms 1 and 2 of its SMILES, and one step's rate isn't a film's etch rate. The functionals' values are def2-TZVPD single points by PySCF 2.15.1, in SMD water unless another continuum is named, on B3LYP-D4's structures, which a learned potential proposed, and with B3LYP-D4's vibrations. Any CCSD(T) is Psi4 1.11's DLPNO, with MP2's correction to the basis limit and ωB97M-V's solvation. The separate reactants are the cluster alone, and the etchant with its waters, each at 1 mol/L but for water, which is pure.", "Against eight measured equilibria, ωB97M-V's net reactions are 28 kJ/mol (109%) too favourable for the four in which HF replaces a borate's OH, and 6 (47%) off on average for the rest.", {"for": ["HF"], "about": "Against the NBS tables (Wagman et al., J. Phys. Chem. Ref. Data 11, Suppl. 2, 1982), ωB97M-V in SMD hydrates a lone HF 14 kJ/mol (43%) too weakly, and a water 4 kJ/mol (16%) too strongly, which by itself makes the side with HF too high."}], "members": [{"member": "water", "ωB97M-V": -73.6, "PBE0-D3(BJ)": -65.1, "r²SCAN-D4": -77.5, "LC-ωPBE-D3(BJ)": -69.0, "CCSD(T)": -71.5, "ωB97M-V in C-PCM": -81.1}, {"member": "HF", "ωB97M-V": -105.6, "PBE0-D3(BJ)": -94.9, "r²SCAN-D4": -110.8, "LC-ωPBE-D3(BJ)": -99.3, "CCSD(T)": -103.2, "ωB97M-V in C-PCM": -110.2}, {"member": "H₂O₂, as an oxidant", "ωB97M-V": -431.1, "PBE0-D3(BJ)": -423.4, "r²SCAN-D4": -426.7, "LC-ωPBE-D3(BJ)": -431.0, "CCSD(T)": -441.8, "ωB97M-V in C-PCM": -428.7}, {"member": "peracetic acid, as an oxidant", "ωB97M-V": -434.4, "PBE0-D3(BJ)": -424.4, "r²SCAN-D4": -420.6, "LC-ωPBE-D3(BJ)": -435.4, "CCSD(T)": -442.4, "ωB97M-V in C-PCM": -430.1}, {"member": "H₂SO₅, as an oxidant", "ωB97M-V": -453.3, "PBE0-D3(BJ)": -445.5, "r²SCAN-D4": -441.3, "LC-ωPBE-D3(BJ)": -456.7, "CCSD(T)": -461.6, "ωB97M-V in C-PCM": -449.9}], "agreement": {"margin": 4.0, "all methods": {"on_each_member's_sign": {"agree": 5, "disagree": 0}, "on_each_pair's_order": {"agree": 9, "disagree": 1}}, "PBE0-D3(BJ) against ωB97M-V": {"on_each_member's_sign": {"agree": 5, "disagree": 0}, "on_each_pair's_order": {"agree": 9, "disagree": 0, "too_close_to_tell": 1}, "mean_difference": 8.94, "mean_absolute_difference_as_percent_of_the_mean_size": 3.0, "mean_absolute_difference_in_changes_between_members_as_percent_of_their_mean_size": 0.8}, "r²SCAN-D4 against ωB97M-V": {"on_each_member's_sign": {"agree": 5, "disagree": 0}, "on_each_pair's_order": {"agree": 9, "disagree": 0, "too_close_to_tell": 1}, "mean_difference": 4.22, "mean_absolute_difference_as_percent_of_the_mean_size": 2.6, "mean_absolute_difference_in_changes_between_members_as_percent_of_their_mean_size": 5.0}, "LC-ωPBE-D3(BJ) against ωB97M-V": {"on_each_member's_sign": {"agree": 5, "disagree": 0}, "on_each_pair's_order": {"agree": 9, "disagree": 0, "too_close_to_tell": 1}, "mean_difference": 1.32, "mean_absolute_difference_as_percent_of_the_mean_size": 1.0, "mean_absolute_difference_in_changes_between_members_as_percent_of_their_mean_size": 2.3}, "CCSD(T) against ωB97M-V": {"on_each_member's_sign": {"agree": 5, "disagree": 0}, "on_each_pair's_order": {"agree": 9, "disagree": 0, "too_close_to_tell": 1}, "mean_difference": -4.5, "mean_absolute_difference_as_percent_of_the_mean_size": 2.1, "mean_absolute_difference_in_changes_between_members_as_percent_of_their_mean_size": 3.4}, "ωB97M-V in C-PCM against ωB97M-V": {"on_each_member's_sign": {"agree": 5, "disagree": 0}, "on_each_pair's_order": {"agree": 9, "disagree": 0, "too_close_to_tell": 1}, "mean_difference": -0.4, "mean_absolute_difference_as_percent_of_the_mean_size": 1.5, "mean_absolute_difference_in_changes_between_members_as_percent_of_their_mean_size": 2.9}}}]}